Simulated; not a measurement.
{"formula": "ZnPtTeO6", "space_group": "P4_2nm", "property": "large polarons", "method": {"name": "r²SCAN, by Fröhlich's model and Feynman's solution of it, from the band masses, the Born charges and the vibrations at Γ", "program": "dft", "known_error": "In our tests on six simple semiconductors and halides, the electrons' coupling lay within 20% of the value that follows from measurements in five (listed by Devreese, arXiv:cond-mat/0004497) and was half of it in CuCl (whose measured phonon we took from memory), and holes, edges of d or f bands and compounds of Pb, Bi or Po weren't tested."}, "notes": ["Spin–orbit coupling is left out. Where an edge is made of the levels of Pt or Te, other than s levels, it can change that carrier's mass severalfold, and the other values change with the mass.", "Masses are in electron masses, at the polar phonons' energy from each band edge, and α is the Fröhlich coupling. The model leaves out short-range forces, which can trap a carrier whatever its α.", "The remaining notes are on the crystal's structure and ground state.", "The gap of an oxide of Zn, Cd, In or tetravalent Sn in r²SCAN is often half the real one."], "caution": "Some of these results are doubtful; see the notes after them.", "structure": {"cell": {"a": 4.613, "c": 9.292}, "sites": [["Zn", "2a", 0, 0, 0], ["Pt", "2a", 0, 0, 0.3327], ["Te", "2a", 0, 0, 0.6683], ["O", "4c", 0.1882, 0.1882, 0.5041], ["O", "4c", 0.1928, 0.1928, 0.8275], ["O", "4c", 0.2003, 0.2003, 0.1671]], "relaxed_in": "r²SCAN", "starting_structure": "a guess, made by putting other elements into another crystal's structure, and relaxing or resizing it with learned potentials"}, "values": {"electron_frohlich_coupling": 0.769, "electron_polaron_binding_meV": 50, "electron_polaron_mass_m_e": 0.54, "hole_frohlich_coupling": 2.68, "hole_polaron_binding_meV": 178, "hole_polaron_mass_m_e": 8.8, "mean_longitudinal_polar_phonon_meV": 64}, "ground_state": {"method": "r²SCAN", "program": "dft", "energy_above_hull_meV_per_atom": 0, "magnetic_order": "none"}, "notes_on_the_results": {"notes": ["ε∞ is 6.36 and ε₀ is 12.1, and 1/ε∞ − 1/ε₀, as a mean over directions, is 0.0752. The longitudinal polar modes that screen most lie between 31 and 90 meV.", "Electrons, at A: the conductivity mass is 0.47, and α uses ⟨√m⟩² = 0.48. Summed over the polar modes, α is 0.77, and with a mean phonon of 64 meV the length √(ħ/2mω) is 11.1 Å. The polaron is bound by 50.0 meV, and its mass is 0.54.", "Holes, at A: the conductivity mass is 5.1, and α uses ⟨√m⟩² = 5.6. Summed over the polar modes, α is 2.68, and with a mean phonon of 64 meV the length √(ħ/2mω) is 3.2 Å. The polaron is bound by 178 meV, and its mass is 8.8. So heavy a carrier, with so short a length, may really be a small polaron, which this model doesn't describe. Another valley at Z, 0.13 eV further from the gap, is left out.", "With so narrow a calculated gap, ε∞ and a light band's mass can be far off, and the polarons' values with them.", "The remaining notes are on the crystal's structure and ground state.", "Learned potentials relaxed some other structures of this formula and put them higher, and DFT didn't calculate them, so one may still be lower."]}, "run_times": {"this_property": ["r²SCAN DFPT Γ-point phonons, permittivity and Born charges with their ground state (18 atoms, 128 k-points, further k-points of its own for the field's response): 2.5 min on 16 vCPUs (Intel Xeon).", "r²SCAN single point with band energies, 4 runs (18 atoms, 75 k-points): from 16 s (bands at 3 k-points) to 42 s (bands at 49 k-points) on 4 vCPUs (Intel Xeon), summing to 96 s.", "Together these used 46 vCPU-minutes."]}}